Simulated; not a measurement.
{"formula": "YAgAu2", "space_group": "Pmmn", "property": "electric field gradients and quadrupole couplings", "method": {"name": "r²SCAN", "program": "dft", "known_error": "These runs use's own PAW data, which differ from the ground state's."}, "notes": ["The gradients are for atoms at rest. Vzz is the tensor's principal value of largest size. A coupling is the size of eQVzz/h, for the isotope's tabulated quadrupole moment Q (Stone, IAEA, INDC(NDS)-0833, 2021).", "Spin–orbit coupling is left out, which can move the gradients at and beside Au. In our tests it moved some heavy elements' by next to nothing, and Bi's in Bi₂Se₃ by over half."], "caution": "Some of these results are doubtful; see the notes after them.", "structure": {"origin_choice": 2, "cell": {"a": 4.949, "b": 6.436, "c": 5.025}, "sites": [["Y", "2a", 0.25, 0.25, 0.1778], ["Ag", "2b", 0.25, 0.75, 0.198], ["Au", "4e", 0.25, 0.5058, 0.6832]], "relaxed_in": "r²SCAN", "starting_structure": "a calculated one from the Open Quantum Materials Database"}, "values": {"sites": {"Y": {"Vzz_1e21_V_per_m2": -1.29, "asymmetry": 0.56}, "Ag": {"Vzz_1e21_V_per_m2": -2.79, "asymmetry": 0.75}, "Au": {"Vzz_1e21_V_per_m2": 3.72, "asymmetry": 0.27, "Vzz_axis": "towards a neighbouring Au", "isotope": "197Au", "quadrupole_coupling_size_MHz": 49.2, "highest_NQR_line_MHz": 24.9}}}, "ground_state": {"method": "r²SCAN", "program": "dft", "energy_above_hull_meV_per_atom": 39, "magnetic_order": "none"}, "notes_on_the_results": {"notes": ["At Au, a coarser mesh of k-points changes the gradient by 12%.", "By Löwdin's projections in the DFT code, Au's d orbitals hold 9.68 electrons, and dxy + dx²−y² − (dxz + dyz)/2 − dz² is −0.02, with z along the axis of Vzz. These counts move charge from anions to cations, so they compare only between sites with like neighbours, and to about 0.03 electron. A positive imbalance makes Vzz more positive, but uneven p orbitals, which aren't counted, often outweigh it.", "The gradient at Au is less sure than the known error says. Those of linear gold(I) were 11 to 38% too small, and those of square-planar gold(III) up to 1.9 mm/s off, most of all where the measured one is near zero.", "At Y and Ag, a coarser mesh of k-points may change the gradient by up to a quarter, or by 0.04 × 10²¹ V/m² where it is small."]}, "run_times": {"this_property": ["r²SCAN single point with electric field gradients (8 atoms, 2,376 k-points): 1.9 min on 4 vCPUs (Intel Xeon).", "r²SCAN single point with electric field gradients on a coarser k-mesh as a check (8 atoms, 1,134 k-points): 72 s on 4 vCPUs (Intel Xeon).", "r²SCAN single point (8 atoms, 588 k-points): 31 s on 4 vCPUs (AMD EPYC).", "Together these used 15 vCPU-minutes."]}}